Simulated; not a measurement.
{"formula": "AuGaO2", "space_group": "R-3m", "property": "surface energy and band edges", "of": {"face": "(1 1 -2 0)", "termination": "AuGaO2, with AuGaO2 at 1.50 Å beneath it as cut"}, "method": {"name": "r²SCAN on a slab, with HSE06 for the band edges that are marked so", "program": "dft", "known_error": "In our tests on ten faces, ionisation energies were on average 0.4 eV off in HSE06 and 0.8 in r²SCAN, and up to 1.1 and 1.7 too low (MgO), and seven faces' affinities 0.3 and 0.4 eV off on average, and up to 0.9 and 1.2; the surface energy is untested."}, "notes": ["The cut breaks 12.5 Ga–O (2.00 Å) bonds per nm², besides 12.5 Au–Au (3.00 Å) contacts, for the two new faces together.", "The slab is bare and stoichiometric. A learned potential (PET-OMat) chose its cut and starting positions, from which r²SCAN relaxed it, with its middle held. A reconstruction may have been missed.", "The values leave out spin–orbit coupling."], "caution": "The crystal's structure or ground state is in some doubt; see the notes after the results.", "structure": {"cell": {"a": 3.003, "c": 18.48}, "sites": [["Au", "3a", 0, 0, 0], ["Ga", "3b", 0, 0, 0.5], ["O", "6c", 0, 0, 0.1132]], "relaxed_in": "r²SCAN", "starting_structure": "a calculated one from the Open Quantum Materials Database", "slab": {"atoms": 44, "thickness_A": 16.5, "surface_cell": {"a": 5.2, "b": 6.4, "gamma": 74.3}}}, "values": {"surface_energy_J_per_m2": 1.15, "ionisation_energy_eV": 4.76, "electron_affinity_eV": 4.53, "ionisation_energy_hse06_eV": 5.08, "electron_affinity_hse06_eV": 4.06, "gap_at_face_eV": 0.24, "tensile_surface_stress_averaged_over_directions_N_per_m": 1.6, "outer_atoms_move_out_from_slab_middle_A": {"Au": 0.01, "Ga": -0.2, "O": 0.02}}, "ground_state": {"method": "r²SCAN", "program": "dft", "energy_above_hull_meV_per_atom": 3, "magnetic_order": "none"}, "notes_on_the_results": {"notes": ["The remaining notes are on the crystal's structure and ground state.", "In r²SCAN, a gap as narrow as this crystal's is often half the real one, or less."]}, "run_times": {"this_property": ["The learned potential PET-OMat, first guess at the structure, which DFT may not use (4 atoms): 10 s on 4 vCPUs (Intel Xeon).", "The learned potential PET-OMat, screening and relaxations of candidate slabs, 3 runs (at most 128 atoms): from 19 s (1 face) to 2.0 min (12 faces) on 16 vCPUs (AMD EPYC), summing to 3.6 min.", "r²SCAN relaxation in a fixed cell, 7 runs (cell with vacuum): from 19 s (28 atoms, 20 k-points, 4 steps) to 3.1 min (80 atoms, 36 k-points, 4 steps) on 16 vCPUs (Intel Xeon), summing to 7.6 min.", "r²SCAN single point, 10 runs: from 11 s (28 atoms, 30 k-points, cell with vacuum) to 5.2 min (80 atoms, 72 k-points, cell with vacuum) on 16 vCPUs, summing to 16 min.", "r²SCAN single point, 6 runs: from 13 s (4 atoms, 640 k-points) to 83 s (4 atoms, 4,464 k-points) on 4 vCPUs (Intel Xeon), summing to 3.2 min.", "r²SCAN single point with band energies, 2 runs (cell with vacuum): 42 s (32 atoms, 50 k-points, bands at 28 k-points) and 87 s (44 atoms, 30 k-points, bands at 29 k-points) on 16 vCPUs (Intel Xeon).", "r²SCAN single point with band energies, 2 runs (4 atoms, bands at 1 k-point): 5 s (432 k-points) and 5 s (400 k-points) on 4 vCPUs (Intel Xeon).", "HSE06 single point with band energies (4 atoms, 432 k-points, bands at 1 k-point): 16 s on 16 vCPUs (Intel Xeon).", "HSE06 single point, 3 runs (cell with vacuum): from 76 s (28 atoms, 12 k-points) to 8.4 min (56 atoms, 14 k-points) on 16 vCPUs (Intel Xeon), summing to 11 min.", "Together these used 11 vCPU-hours.", "These runs were for 4 cuts of its faces together."]}}